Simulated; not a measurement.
{"series": "C in place of Al at the dislocations of AlAs", "what_changes": "the dislocation", "about": "These values are gathered from the members' own records, and the series may have further members that aren't given here. A pair of members is compared in the methods that have both. The methods disagree on it if two put it in opposite orders, each by more than any stated margin, and it's otherwise too close to tell if one is within that margin. Signs are counted likewise. A percentage is null where the mean size is within the margin. Agreement between methods doesn't show that they're right.", "quantities": [{"quantity": "the binding energy at the best place found, with the Fermi level at mid-gap unless a note says otherwise, in eV (positive for attraction)", "methods_and_checks": ["Plane-wave PAW DFT, on periodic arrays of dislocations 1 to 4 nm apart. r²SCAN relaxed the structures, and the other methods are single points. This kind of calculation missed its small check against measurements. In Si, r²SCAN binds neutral O 44% and neutral B 90% more strongly than measured, and neutral Au 53% more weakly, though measurements average over sites. A weaker check of sites, mostly against images of nitride alloys, passed with 9 of 10: in eight cases in GaN, AlN and diamond (four from one experiment) r²SCAN puts the solute on the observed side of the core, as its size alone would, and in GaN it picks the dislocation that gathers more Al, but not the one that gathers more Mg. Binding energies in other hosts, and the charge levels, are unchecked."], "members": [{"member": "90° Shockley partial (Al core; double period)", "note": "Its charge is +1 at the core and 0 in the perfect crystal. The guest has left its site and is bonded to Al, as when it changes places with a neighbour, both at the core and in the perfect crystal. Its record lists doubts.", "r²SCAN": 2.35, "HSE06": 2.48, "dielectric-dependent r²SCAN hybrid": 2.49}, {"member": "90° Shockley partial (As core; double period)", "note": "Its charge is −1 at the core and 0 in the perfect crystal. The guest has left its site and is bonded to Al, as when it changes places with a neighbour, both at the core and in the perfect crystal. Its record lists doubts.", "r²SCAN": 1.63, "HSE06": 1.61, "dielectric-dependent r²SCAN hybrid": 1.67}, {"member": "30° Shockley partial (Al core)", "note": "Its charge is +1 at the core and 0 in the perfect crystal. The guest has left its site and is bonded to Al, as when it changes places with a neighbour, both at the core and in the perfect crystal. Its record lists doubts.", "r²SCAN": 2.13, "HSE06": 2.27, "dielectric-dependent r²SCAN hybrid": 2.27}, {"member": "30° Shockley partial (As core)", "note": "Its charge is −1 at the core and 0 in the perfect crystal. The guest has left its site and is bonded to Al, as when it changes places with a neighbour, both at the core and in the perfect crystal. Its record lists doubts.", "r²SCAN": 0.91, "HSE06": 0.87, "dielectric-dependent r²SCAN hybrid": 0.91}, {"member": "perfect 60° dislocation (Al core)", "note": "Its charge is −1 at the core and 0 in the perfect crystal. The guest has left its site and is bonded to Al, as when it changes places with a neighbour, both at the core and in the perfect crystal. Its record lists doubts.", "r²SCAN": 3.66, "HSE06": 3.61, "dielectric-dependent r²SCAN hybrid": 3.76}, {"member": "perfect 60° dislocation (As core)", "note": "Its charge is +1 at the core and 0 in the perfect crystal. The guest has left its site and is bonded to Al, as when it changes places with a neighbour, both at the core and in the perfect crystal. Its record lists doubts.", "r²SCAN": 1.58, "HSE06": 1.78, "dielectric-dependent r²SCAN hybrid": 1.72}], "agreement": {"margin": 0.03, "all methods": {"on_each_member's_sign": {"agree": 6, "disagree": 0}, "on_each_pair's_order": {"agree": 14, "disagree": 1}}, "HSE06 against r²SCAN": {"on_each_member's_sign": {"agree": 6, "disagree": 0}, "on_each_pair's_order": {"agree": 14, "disagree": 1}, "mean_difference": 0.06, "mean_absolute_difference_as_percent_of_the_mean_size": 4.7, "mean_absolute_difference_in_changes_between_members_as_percent_of_their_mean_size": 11.7}, "dielectric-dependent r²SCAN hybrid against r²SCAN": {"on_each_member's_sign": {"agree": 6, "disagree": 0}, "on_each_pair's_order": {"agree": 14, "disagree": 1}, "mean_difference": 0.0933, "mean_absolute_difference_as_percent_of_the_mean_size": 4.6, "mean_absolute_difference_in_changes_between_members_as_percent_of_their_mean_size": 6.3}}}]}